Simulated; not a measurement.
{"molecule": "PtH", "what": "How platinum monohydride ionises, takes up an electron and breaks into ions, in the gas", "formula": "HPt", "about": "Each species is calculated as one molecule in vacuum, in its lowest form found. Molecules are chosen to fill series, and some have never been made.", "series": ["The ions of MH, in the gas", "The ions of PtX, in the gas", "Ions by the loss of H from MH, in the gas", "Ions by the loss of X from PtX, in the gas"], "method": {"program": "PySCF 2.15.1, with density fitting. Our own code converges most of its orbitals, by direct minimisation, moves the atoms, and does some of its sums in a faster order.", "structures": "Relaxed in ωB97X-D3(BJ) and def2-TZVP (def2-SVP on C and H past 12 atoms), with core potentials beyond Kr, and with diffuse s and p functions for an anion. Differences of its forces gave the harmonic vibrations. Hirshfeld's charges and spins rest on spherical, spin-restricted Hartree–Fock atoms in their ground configurations, with fractional fillings.", "search": "A neutral's shapes, conformers and spins were searched with the learned potential OrbMol-v2, and then with DFT. Each ion was relaxed in its likely spins, first in def2-SVP, from the neutral's structure, from forms that the potential proposed and, with up to 8 atoms, from stretched and bent ones. It's the lowest form that any start reached, even if its bonds changed. Other isomers weren't searched for, and may lie lower.", "energies": "Differences of single points on those structures, with all electrons and scalar relativity (X2C), in x2c-TZVPPall with diffuse s, p and d functions (on H, x2c-TZVPall with a diffuse s). Each electronic state is the lowest found in ωB97X-D3(BJ), and the other methods start from it. Open shells are unrestricted, and so is a singlet where that was found to lower it. The main method is ωB97M-V, whose VV10 term is added after convergence, and B2GP-PLYP is a double hybrid. Each species has the spin that is lowest in ωB97M-V, unless all three other functionals put another lower. PBE0, and r²SCAN more so, tend to spread a hole or an extra electron too widely, which makes such ions too stable. An anion counts only if it holds its electron, in ωB97M-V and at its own structure, since the energy of one that doesn't depends on the basis.", "CCSD(T)": "On BHandHLYP's determinant of the same state, in x2c-QZVPPall with diffuse s to f functions (on H, x2c-TZVPPall with diffuse s and p). The empty orbitals are cut to the natural ones with fillings over about 10⁻⁴, and MP2 adds the rest. The valence is correlated, with the outer core of groups 1 to 12 and the filled d shell of groups 13 and 14. It isn't extrapolated to a complete basis.", "shared_terms": "Every method's value includes the same spin–orbit shift, from two-component X2C with Boettger's screening, in a split-valence basis, with 30% exact and 70% non-collinear Slater exchange, whose spin part is scaled where a transition metal's spin would otherwise change. In tests that scaling itself lowered a state by up to 0.14 eV (2% of an ionisation energy), and which states had it isn't recorded. The shift can also miss much of a degenerate level's lowering, which matters most in small radicals of heavy metals. Adiabatic values and thresholds are for 0 K, with the same unscaled zero-point energies. Vertical ones have none. An affinity is positive where the anion lies below the neutral."}, "checks_against_measurements": ["On 24 measured vertical ionisation energies of transition metals' compounds (d⁰ and d¹⁰ halides and oxides, metallocenes and two carbonyls), ωB97M-V is off by a mean of 0.22 eV (2.3%), which passes the limit of 5% that was set beforehand, as do its trends. It had no case like this one, so this counts as unchecked.", "On 23 measured adiabatic ionisation energies of transition metals' compounds (small oxides, carbonyls, Cp compounds and three monofluorides), ωB97M-V is off by a mean of 0.22 eV (2.9%), which passes the limit of 5% that was set beforehand, as do its trends. It had no case like this one, so this counts as unchecked.", "On 36 measured adiabatic electron affinities of transition metals' compounds (mostly oxides and carbonyls, with only two halides), ωB97M-V is off by a mean of 0.20 eV (9.8%), which passes the limit of 12% that was set beforehand, as do its trends. It had no case like this one, so this counts as unchecked.", "On 14 measured vertical detachment energies (two thirds of them of metal halides' closed-shell anions), ωB97M-V is off by a mean of 0.13 eV (2.7%), but that is too few to judge. It gave no value for 1 more. Its mean signed error is -2.0%, and its largest is 0.22 eV. Its differences between related molecules are 17% off, and 5 of the 5 that are clearly not zero have the right sign. The other methods' mean errors are PBE0-D3(BJ) 11.1% on 14, r²SCAN-D4 15.0% on 14, B2GP-PLYP-D3(BJ) 5.4% on 14, CCSD(T) 1.2% on 14.", "On 16 measured thresholds of dissociative ionisation (of halomethanes, three hydrides and three carbonyls), ωB97M-V is off by a mean of 0.25 eV (2.1%), which passes the limit of 3% that was set beforehand, as do its trends. It had no case like this one, so this counts as unchecked.", "Vertical affinities and the other thresholds have no check of their own."], "check_of_the_search": "120 of these molecules, of up to 25 atoms, were drawn at random and calculated again from other starts, with twice the search. Of 63 main-group ones, 59 kept their ionisation energies and adiabatic affinity within 0.05 eV (about 0.5% of an ionisation energy), and in 1 a value changed by over 0.2 eV or only one search found the ion. Of 57 with a transition metal, 54 kept their ionisation energies and adiabatic affinity within 0.05 eV (about 0.5% of an ionisation energy), and in none a value changed by over 0.2 eV or only one search found the ion.", "check_in_a_second_code": "Psi4 1.11 repeated ωB97M-V's single points for 56 small molecules drawn at random, from its own first guess and with no search for the electronic state. Of 99 adiabatic ionisation energies and affinities, 88 agree within 0.02 eV (about 0.2% of an ionisation energy, or 1% of an affinity), and 9 differ by over 0.1 eV. In 8 of those Psi4's total energies are the higher, as they would be if it stopped in a higher state. The median difference is 0.3 meV. ", "doubts": ["Some of these results are doubtful; see the notes after them."], "ionisation": {"vertical_ionisation_energy": {"eV": {"ωB97M-V": 9.24, "PBE0-D3(BJ)": 9.36, "r²SCAN-D4": 9.37, "B2GP-PLYP-D3(BJ)": 9.38, "CCSD(T)": 9.31}, "agreement": "They agree on its sign, and span 0.14 eV (2% of ωB97M-V's).", "of_which_eV": {"spin–orbit": 0.04}}, "adiabatic_ionisation_energy": {"eV": {"ωB97M-V": 9.31, "PBE0-D3(BJ)": 9.44, "r²SCAN-D4": 9.46, "B2GP-PLYP-D3(BJ)": 9.46, "CCSD(T)": 9.39}, "agreement": "They agree on its sign, and span 0.15 eV (2% of ωB97M-V's).", "of_which_eV": {"zero-point": 0.01, "spin–orbit": 0.11}}, "the_ion's_relaxation_from_the_neutral's_structure_in_ωB97M-V_eV": -0.01, "the_orbital_that_is_emptied_in_ωB97M-V": {"percent_on": {"Pt 6s": 48, "Pt 5d": 43, "H 1s": 8}, "rms_radius_Å": 1.4, "note": "One of the two states is a broken-symmetry singlet, which can make this orbital too local.", "without_that_electron_it_is_a": "singlet"}}, "attachment": {"vertical_electron_affinity": {"eV": {"ωB97M-V": 1.09, "PBE0-D3(BJ)": 1.29, "r²SCAN-D4": 1.5, "B2GP-PLYP-D3(BJ)": 1.46, "CCSD(T)": 1.54}, "agreement": "They agree on its sign, and span 0.45 eV (41% of ωB97M-V's).", "of_which_eV": {"spin–orbit": -0.42}}, "adiabatic_electron_affinity": {"eV": {"ωB97M-V": 1.09, "PBE0-D3(BJ)": 1.3, "r²SCAN-D4": 1.5, "B2GP-PLYP-D3(BJ)": 1.46, "CCSD(T)": 1.54}, "agreement": "They agree on its sign, and span 0.45 eV (41% of ωB97M-V's).", "of_which_eV": {"zero-point": 0.0, "spin–orbit": -0.42}}, "anion's_vertical_detachment_energy": {"eV": {"ωB97M-V": 1.09, "PBE0-D3(BJ)": 1.29, "r²SCAN-D4": 1.5, "B2GP-PLYP-D3(BJ)": 1.46, "CCSD(T)": 1.54}, "agreement": "They agree on its sign, and span 0.45 eV (41% of ωB97M-V's).", "of_which_eV": {"spin–orbit": -0.42}}, "the_ion's_relaxation_from_the_neutral's_structure_in_ωB97M-V_eV": 0.0, "the_extra_electron's_orbital_in_the_relaxed_anion_in_ωB97M-V": {"percent_on": {"Pt 6s": 62, "Pt 5d": 36}, "rms_radius_Å": 1.8, "without_that_electron_it_is_a": "doublet"}}, "breaking": {"a_threshold_is": "The least energy that an electron has to bring, for two parts at rest in their lowest forms. An ion can appear later than that, since no barrier or rate of breaking is calculated, and attachment happens only at the molecule's resonances, which aren't calculated either. A negative threshold means that the step gives out energy. To break a bond into neutrals or an ion pair, an electron usually has to excite the molecule first, which can take several eV more than the energy given. Only the breaks that are listed were calculated, and another, such as one within a ligand or the loss of H2 or HX, may need less.", "breaks": [{"parts": [{"species": "Pt", "name": "platinum atom", "spins": {"Pt": "triplet", "Pt⁺": "doublet", "Pt⁻": "doublet"}, "in_ωB97M-V_eV": {"adiabatic ionisation energy": 8.66, "adiabatic electron affinity": 1.74}}, {"species": "H", "name": "hydrogen atom", "spins": {"H": "doublet", "H⁺": "singlet", "H⁻": "singlet"}, "in_ωB97M-V_eV": {"adiabatic ionisation energy": 13.45, "adiabatic electron affinity": 0.76}}], "thresholds": [{"bond dissociation energy at 0 K": "PtH → Pt + H", "eV": {"ωB97M-V": 3.43, "PBE0-D3(BJ)": 3.38, "r²SCAN-D4": 3.53, "B2GP-PLYP-D3(BJ)": 3.37, "CCSD(T)": 3.48}, "agreement": "They agree on its sign, and span 0.16 eV (5% of ωB97M-V's).", "of_which_eV": {"zero-point": -0.15, "spin–orbit": 0.09}}, {"dissociative ionisation": "e⁻ + PtH → Pt⁺ + H + 2 e⁻", "eV": {"ωB97M-V": 12.09, "PBE0-D3(BJ)": 12.37, "r²SCAN-D4": 12.72, "B2GP-PLYP-D3(BJ)": 12.3, "CCSD(T)": 12.34}, "agreement": "They agree on its sign, and span 0.63 eV (5% of ωB97M-V's).", "of_which_eV": {"zero-point": -0.15, "spin–orbit": -0.02}, "dissociation_energy_of_PtH⁺_into_these_in_ωB97M-V_eV": 2.78}, {"dissociative ionisation": "e⁻ + PtH → Pt + H⁺ + 2 e⁻", "eV": {"ωB97M-V": 16.88, "PBE0-D3(BJ)": 17.02, "r²SCAN-D4": 17.14, "B2GP-PLYP-D3(BJ)": 16.95, "CCSD(T)": 17.08}, "agreement": "They agree on its sign, and span 0.26 eV (2% of ωB97M-V's).", "of_which_eV": {"zero-point": -0.15, "spin–orbit": 0.09}, "dissociation_energy_of_PtH⁺_into_these_in_ωB97M-V_eV": 7.57}, {"dissociative attachment": "e⁻ + PtH → Pt⁻ + H", "eV": {"ωB97M-V": 1.69, "PBE0-D3(BJ)": 1.49, "r²SCAN-D4": 1.45, "B2GP-PLYP-D3(BJ)": 1.4, "CCSD(T)": 1.35}, "agreement": "They agree on its sign, and span 0.34 eV (20% of ωB97M-V's).", "of_which_eV": {"zero-point": -0.15, "spin–orbit": 0.05}, "dissociation_energy_of_PtH⁻_into_these_in_ωB97M-V_eV": 2.78}, {"dissociative attachment": "e⁻ + PtH → Pt + H⁻", "eV": {"ωB97M-V": 2.67, "PBE0-D3(BJ)": 2.8, "r²SCAN-D4": 2.86, "B2GP-PLYP-D3(BJ)": 2.87, "CCSD(T)": 2.76}, "agreement": "They agree on its sign, and span 0.20 eV (7% of ωB97M-V's).", "of_which_eV": {"zero-point": -0.15, "spin–orbit": 0.09}, "dissociation_energy_of_PtH⁻_into_these_in_ωB97M-V_eV": 3.76}, {"ion pair": "e⁻ + PtH → Pt⁺ + H⁻ + e⁻", "eV": {"ωB97M-V": 11.33, "PBE0-D3(BJ)": 11.79, "r²SCAN-D4": 12.04, "B2GP-PLYP-D3(BJ)": 11.79, "CCSD(T)": 11.62}, "agreement": "They agree on its sign, and span 0.71 eV (6% of ωB97M-V's).", "of_which_eV": {"zero-point": -0.15, "spin–orbit": -0.02}}]}], "notes": ["In ωB97M-V the lowest dissociative ionisation here is e⁻ + PtH → Pt⁺ + H + 2 e⁻, at 12.09 eV. It's the lowest in the other methods too.", "In ωB97M-V the lowest dissociative attachment here is e⁻ + PtH → Pt⁻ + H, at 1.69 eV. It's the lowest in the other methods too."]}, "structures": [{"species": "PtH", "spin": "doublet", "⟨S²⟩_in_ωB97M-V": 0.75, "spins_relaxed": ["doublet", "quartet"], "starts_relaxed": {"by the learned potential": 14, "by DFT": 6}, "in_ωB97X-D3(BJ)": {"parts": [{"part": "Pt", "count": 1, "Hirshfeld_charge_e": 0.06, "Hirshfeld_spin": 0.97}, {"part": "H", "count": 1, "distances_Å": {"Pt–H": 1.528}, "Hirshfeld_charge_e": -0.06, "Hirshfeld_spin": 0.03}], "zero_point_energy_eV": 0.147, "harmonic_wavenumbers_cm⁻¹": "2370", "atoms_Å": "Pt 0.000 0.000 0.000; H -0.791 -1.289 -0.216"}}, {"species": "PtH⁺", "spin": "singlet", "⟨S²⟩_in_ωB97M-V": 0.37, "spins_relaxed": ["singlet", "triplet"], "electronic_energies_of_other_low_spins_over_this_one_eV": {"triplet": {"ωB97M-V": 0.29, "PBE0-D3(BJ)": 0.14, "r²SCAN-D4": 0.05, "B2GP-PLYP-D3(BJ)": 0.15}}, "starts_relaxed": {"by DFT": 8}, "in_ωB97X-D3(BJ)": {"parts": [{"part": "Pt", "count": 1, "Hirshfeld_charge_e": 0.91, "Hirshfeld_spin": 0.0}, {"part": "H", "count": 1, "distances_Å": {"Pt–H": 1.505}, "Hirshfeld_charge_e": 0.09, "Hirshfeld_spin": 0.0}], "zero_point_energy_eV": 0.155, "harmonic_wavenumbers_cm⁻¹": "2493", "atoms_Å": "Pt 0.000 0.000 0.000; H -0.814 -1.246 -0.226"}}, {"species": "PtH⁻", "spin": "singlet", "spins_relaxed": ["singlet", "triplet"], "starts_relaxed": {"by DFT": 5}, "in_ωB97X-D3(BJ)": {"parts": [{"part": "Pt", "count": 1, "Hirshfeld_charge_e": -0.85}, {"part": "H", "count": 1, "distances_Å": {"Pt–H": 1.524}, "Hirshfeld_charge_e": -0.15}], "zero_point_energy_eV": 0.145, "harmonic_wavenumbers_cm⁻¹": "2339", "atoms_Å": "Pt 0.000 0.000 0.000; H -0.824 -1.261 -0.229"}}], "notes_on_the_results": {"doubts": ["ωB97M-V is 0.45 eV from CCSD(T) for the adiabatic electron affinity (and over 0.35 eV for the vertical electron affinity and the anion's vertical detachment energy), so the main value is unsure.", "The spin–orbit shift, which is only rough for a transition metal's ions, is 0.42 eV for the anion's vertical detachment energy (and over 0.1 eV for the adiabatic ionisation energy, the adiabatic electron affinity and the vertical electron affinity).", "In ωB97M-V, PtH⁺ is a mixture of spins (⟨S²⟩ is 0.37, against 0.00 for a pure singlet), and no energy is corrected for that.", "The singlet of Pt lies too close to its triplet to be sure of its spin.", "In ωB97M-V, PtH⁺ at the neutral's structure is a mixture of spins (⟨S²⟩ is 0.38, against 0.00 for a pure singlet), and no energy is corrected for that.", "With the spin–orbit shift, which the relaxation lacks, the relaxed PtH⁺ is 0.07 eV higher than at the neutral's structure, so it may not be the lowest form."]}, "run_times": ["search over shapes, conformers and spins, with the learned potential OrbMol-v2 (2 atoms): 10 s on 4 vCPUs (AMD EPYC).", "ωB97X-D3(BJ) relaxations of a neutral species, with its vibrations, and its single points in four functionals and with spin–orbit coupling, and its ions at that structure, its Hartree–Fock orbitals and its dipole in small fields, in PySCF, 3 runs (1 to 2 atoms): 6 to 204 s each on 4 vCPUs (AMD EPYC).", "CCSD(T) in a quadruple-zeta basis, in PySCF, 9 runs (1 to 2 atoms): 4 to 102 s each on 4 vCPUs (AMD EPYC, Intel Xeon).", "ωB97X-D3(BJ) relaxations of a cation, with its vibrations, and its single points in four functionals and with spin–orbit coupling, in PySCF, 3 runs (1 to 2 atoms): 4 to 110 s each on 4 vCPUs (AMD EPYC).", "ωB97X-D3(BJ) relaxations of an anion, with its vibrations, and its single points in four functionals and with spin–orbit coupling, in PySCF, 3 runs (1 to 2 atoms): 4 to 114 s each on 4 vCPUs (AMD EPYC).", "a repeat of two charges' ωB97M-V single points, for the orbital between them, in PySCF (2 atoms): 22 s on 4 vCPUs (AMD EPYC)."]}